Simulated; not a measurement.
{"material": "amorphous SiO₂/largely crystalline HfO₂ with an oxide layer of 75% Li and 25% Ba", "family": "dipole layers between amorphous silica and largely crystalline hafnia", "design": {"dopant": "Li", "codopant": "Ba", "share": 25}, "added_cations_1e14_per_cm2": {"Ba": 1.81, "Li": 5.44}, "method": "Learned potentials made this structure. NEP89 quenched the two films, and PET-MAD relaxed them, and then, with every mass set to 25 u, melted the middle of the stack at 5000 K, held it at 3200 K for 4.5 ps, cooled it to 1400 K in 9 ps and then to 100 K, and relaxed it. r²SCAN at 500 eV (PAW, Γ point, dipole correction) then relaxed it for up to 12 steps, towards 0.12 eV/Å. Atoms tagged 0 stayed where the potentials put them, and those tagged 2 moved as one body. The undoped stacks' and crystalline oxides' values were calculated beforehand in the DFT code, with the same PAW files. A threshold shift is the vacuum step of a blank, which is the same stack with a layer of HfO₂, less this stack's.", "check_against_measurements": "This method missed its check: for six elements, differences between mean shifts were 0.32 V off, where 0.25 was allowed and predicting no change gives 0.44. That supports a large change's direction, and not its size. The other quantities are unchecked. No measured shift was compared for Ba. No measured shift was compared for Li.", "limits": "There is no silicon channel, gate metal or fixed charge, and the layer was put at the interface by hand. The potentials have no explicit long-range electrostatics. PET-MAD's energies favour large dipoles more than r²SCAN's do, so it probably exaggerates differences between layers. The slab's free faces can set its gap. The melt's height is fixed by an assumed volume for each oxide, which the added thickness mostly repeats.", "note": "This is one small glass. Its step scatters from glass to glass by 0.6 to 1.2 V, depending on the layer, so only the mean of many is a prediction. A state's shares are as the DFT code divides it among the atoms, and another division would give other shares.", "zero_of_the_shifts": "The blank only adds HfO₂ to HfO₂, which should shift nothing, yet its vacuum step lies 0.26 ± 0.05 V from that of the stack with no layer, for an unknown cause. So the zero of these shifts is unsure by about that much, and those from the blank were mostly more negative than the measured ones.", "threshold_shift_of_all_cells_V": {"mean": -1.077, "standard_error": 0.077, "cells": 126, "mean_from_the_stack_with_no_layer": -0.805}, "r2SCAN": {"vacuum_step_hafnia_less_silica_eV": 0.022, "slab_gap_eV": 3.941, "highest_filled_state_shares": {"O": 0.92, "Si": 0.0, "Hf": 0.05, "Ba": 0.01, "Li": 0.02}, "lowest_empty_state_shares": {"O": 0.7, "Si": 0.22, "Hf": 0.02, "Ba": 0.01, "Li": 0.05}, "threshold_shift_V": -1.918, "largest_force_left_eV_per_angstrom": 0.094, "dopants": {"Ba": {"effective_coordination_number": 5.89, "oxygen_bond_angstrom": 2.758, "share_of_its_oxygens_on_Si": 0.64, "share_of_its_oxygens_on_Hf": 0.5}, "Li": {"effective_coordination_number": 2.85, "oxygen_bond_angstrom": 1.932, "share_of_its_oxygens_on_Si": 0.76, "share_of_its_oxygens_on_Hf": 0.29}}, "Si_O_Si_bridges": 43, "oxygens_on_one_Si": 10, "O_O_bonds": 0}, "structure_from_the_learned_potentials": {"cell_angstrom": [10.5, 10.5, 28.0], "elements": "O O O O Si Si O Si Si Si Si O O Si O O O O Si O O O Si O O O Si Si O Si Si Si Si O O O O Si O O O Si O Si O O O O Si O O O O O O Si Si O Si O O O O O Si O O O O Si O O Hf O O O O O O O O O O O O O O Hf O Hf O Hf O O Hf O O O O O Hf Hf O Hf O O O O O Hf O Hf Hf Hf O Hf O Hf O Hf O O O O O O Hf Hf Hf O Hf O O O Hf Hf Hf O O O O Hf Hf O Ba Li Li O O Li Li O Ba O O Li Li", "tags": "1110011010111111010010010010010001010111011110111000001101001110101001011121111211222112221122121211212122222221122212121212111222121121211211121111111111111", "positions_angstrom": [[1.692, 3.326, 10.765], [2.625, 2.457, 15.413], [3.766, 4.092, 16.946], [1.158, 9.436, 7.275], [10.282, 9.322, 8.081], [7.448, 6.82, 11.967], [4.359, 10.329, 13.488], [3.871, 9.848, 6.589], [2.44, 5.445, 14.171], [7.702, 5.45, 6.54], [3.502, 0.315, 9.401], [3.663, 7.018, 10.457], [1.274, 5.942, 10.953], [1.111, 9.644, 12.701], [4.044, 10.074, 10.724], [9.918, 3.355, 12.19], [6.388, 6.367, 6.341], [1.192, 0.745, 12.094], [8.786, 3.986, 8.934], [4.925, 8.612, 6.419], [10.262, 4.493, 9.335], [4.45, 1.598, 8.91], [5.206, 7.167, 7.102], [8.309, 0.178, 11.049], [5.641, 7.363, 8.667], [8.546, 9.056, 5.501], [2.418, 7.027, 11.495], [4.771, 2.083, 7.397], [7.656, 3.997, 5.806], [1.254, 4.646, 9.925], [1.164, 9.407, 5.663], [3.706, 4.853, 7.997], [9.131, 0.048, 5.904], [4.792, 4.95, 9.244], [3.899, 6.18, 7.062], [7.946, 3.578, 10.242], [9.299, 10.493, 7.534], [8.455, 3.755, 11.823], [5.93, 0.965, 11.589], [7.057, 7.527, 13.331], [9.624, 7.906, 7.62], [9.183, 9.286, 10.985], [1.891, 8.535, 11.74], [7.436, 0.931, 12.236], [3.537, 1.846, 11.784], [0.422, 7.996, 5.255], [2.075, 1.006, 9.699], [6.146, 6.358, 11.079], [5.085, 6.456, 9.902], [3.931, 3.467, 7.165], [6.352, 2.299, 7.265], [4.395, 0.877, 6.354], [0.125, 0.099, 5.197], [2.744, 9.601, 5.404], [1.394, 9.695, 14.236], [2.022, 1.78, 11.146], [9.46, 7.758, 5.985], [10.019, 9.264, 12.391], [7.792, 2.586, 6.611], [8.871, 6.288, 5.765], [8.249, 5.367, 12.177], [7.47, 2.61, 12.478], [8.316, 7.898, 11.029], [8.246, 1.367, 5.622], [4.444, 0.472, 12.063], [8.867, 2.793, 7.823], [0.989, 4.823, 14.072], [2.251, 5.004, 8.696], [7.91, 5.144, 8.146], [3.966, 3.4, 15.417], [3.472, 9.816, 8.177], [10.203, 9.341, 9.705], [2.099, 2.507, 17.452], [3.337, 6.036, 18.996], [1.562, 9.563, 22.8], [8.632, 7.892, 17.189], [5.836, 9.501, 18.996], [9.049, 5.014, 16.979], [5.861, 6.096, 18.934], [6.804, 6.064, 22.802], [3.254, 9.574, 19.18], [3.775, 4.485, 14.223], [1.876, 7.812, 20.983], [9.62, 9.568, 22.75], [9.616, 6.072, 22.757], [8.659, 0.556, 17.111], [0.554, 2.59, 18.85], [5.657, 0.815, 22.371], [4.407, 4.322, 20.79], [8.249, 6.068, 21.281], [6.138, 0.605, 17.06], [4.731, 7.798, 18.673], [4.406, 0.815, 20.785], [7.132, 4.317, 20.987], [7.425, 6.126, 17.532], [7.131, 0.816, 20.986], [0.584, 6.108, 18.928], [4.362, 6.075, 22.748], [8.535, 6.106, 19.202], [1.117, 4.355, 17.121], [5.66, 4.316, 22.374], [4.742, 0.76, 18.665], [7.13, 7.816, 20.989], [4.905, 4.264, 18.666], [1.88, 0.815, 20.983], [9.659, 0.816, 20.796], [9.618, 2.566, 22.751], [6.805, 9.566, 22.803], [1.877, 4.319, 20.977], [2.994, 9.564, 21.267], [4.363, 9.567, 22.74], [9.925, 0.871, 18.639], [2.03, 9.605, 17.55], [0.414, 0.814, 22.378], [9.658, 4.319, 20.798], [5.656, 7.816, 22.375], [0.883, 0.836, 17.071], [0.415, 4.315, 22.378], [0.911, 7.889, 17.178], [0.412, 7.813, 22.381], [0.555, 9.63, 18.958], [1.561, 6.061, 22.801], [8.533, 9.557, 19.203], [1.561, 2.568, 22.794], [6.461, 4.346, 17.248], [3.296, 2.559, 19.092], [7.285, 2.385, 17.119], [2.997, 6.066, 21.269], [8.247, 9.566, 21.279], [4.364, 2.567, 22.739], [10.012, 4.388, 18.618], [6.805, 2.566, 22.798], [6.139, 7.806, 17.001], [2.597, 6.368, 15.467], [8.249, 2.566, 21.277], [9.983, 7.848, 18.696], [2.996, 2.568, 21.265], [5.808, 2.474, 18.825], [8.538, 2.627, 18.85], [9.659, 7.813, 20.797], [3.436, 8.045, 17.162], [2.065, 6.226, 17.413], [7.336, 9.51, 17.586], [4.406, 7.815, 20.787], [10.299, 1.572, 14.549], [6.9, 2.472, 14.346], [8.167, 8.998, 13.707], [8.28, 2.746, 15.518], [7.715, 0.29, 13.645], [0.134, 4.984, 12.526], [5.628, 2.552, 10.412], [3.417, 0.659, 17.151], [4.612, 8.002, 14.632], [2.896, 6.446, 12.918], [5.307, 2.549, 15.308], [10.292, 4.755, 15.589], [4.126, 0.922, 15.228]]}, "structure_after_r2SCAN": {"cell_angstrom": [10.5, 10.5, 28.0], "elements": "O O O O Si Si O Si Si Si Si O O Si O O O O Si O O O Si O O O Si Si O Si Si Si Si O O O O Si O O O Si O Si O O O O Si O O O O O O Si Si O Si O O O O O Si O O O O Si O O Hf O O O O O O O O O O O O O O Hf O Hf O Hf O O Hf O O O O O Hf Hf O Hf O O O O O Hf O Hf Hf Hf O Hf O Hf O Hf O O O O O O Hf Hf Hf O Hf O O O Hf Hf Hf O O O O Hf Hf O Ba Li Li O O Li Li O Ba O O Li Li", "tags": "1110011010111111010010010010010001010111011110111000001101001110101001011121111211222112221122121211212122222221122212121212111222121121211211121111111111111", "positions_angstrom": [[1.684, 3.298, 10.62], [3.037, 2.826, 15.346], [4.423, 4.363, 16.793], [1.158, 9.436, 7.275], [10.282, 9.322, 8.081], [7.449, 6.794, 11.9], [4.435, 10.447, 13.52], [3.871, 9.848, 6.589], [2.77, 5.767, 14.119], [7.702, 5.45, 6.54], [3.544, 0.306, 9.413], [3.596, 7.127, 10.304], [1.318, 5.971, 10.964], [0.946, 9.722, 12.546], [4.146, 10.146, 10.752], [10.107, 3.615, 12.114], [6.388, 6.367, 6.341], [0.902, 0.8, 11.892], [8.786, 3.986, 8.934], [4.925, 8.612, 6.419], [10.242, 4.564, 9.305], [4.45, 1.598, 8.91], [5.206, 7.167, 7.102], [8.122, 0.054, 11.025], [5.641, 7.363, 8.667], [8.546, 9.056, 5.501], [2.412, 7.165, 11.408], [4.771, 2.083, 7.397], [7.656, 3.997, 5.806], [1.236, 4.681, 9.922], [1.164, 9.407, 5.663], [3.706, 4.853, 7.997], [9.131, 0.048, 5.904], [4.786, 4.98, 9.248], [3.899, 6.18, 7.062], [7.994, 3.5, 10.251], [9.299, 10.493, 7.534], [8.583, 3.753, 11.827], [5.897, 1.229, 11.67], [7.288, 7.551, 13.278], [9.624, 7.906, 7.62], [9.062, 9.213, 10.911], [1.776, 8.643, 11.579], [7.407, 0.888, 12.274], [3.334, 1.804, 11.868], [0.422, 7.996, 5.255], [2.086, 0.936, 9.659], [6.024, 6.452, 11.148], [5.037, 6.499, 9.901], [3.931, 3.467, 7.165], [6.352, 2.299, 7.265], [4.395, 0.877, 6.354], [0.125, 0.099, 5.197], [2.744, 9.601, 5.404], [1.264, 9.898, 14.058], [1.913, 1.762, 11.058], [9.46, 7.758, 5.985], [9.893, 9.181, 12.315], [7.792, 2.586, 6.611], [8.871, 6.288, 5.765], [8.139, 5.312, 12.103], [7.826, 2.479, 12.517], [8.275, 7.787, 10.845], [8.246, 1.367, 5.622], [4.435, 0.597, 12.095], [8.867, 2.793, 7.823], [1.343, 5.075, 14.075], [2.251, 5.004, 8.696], [7.91, 5.144, 8.146], [4.418, 3.713, 15.221], [3.472, 9.816, 8.177], [10.142, 9.358, 9.69], [2.782, 2.92, 17.427], [4.058, 6.427, 18.912], [2.318, 9.998, 22.764], [9.306, 8.288, 17.14], [6.564, 9.946, 18.901], [9.634, 5.221, 17.026], [6.573, 6.514, 18.89], [7.561, 6.5, 22.767], [4.023, 9.986, 19.14], [4.137, 4.86, 14.097], [2.633, 8.248, 20.948], [10.376, 10.003, 22.715], [10.372, 6.507, 22.722], [9.404, 1.008, 17.099], [1.295, 2.993, 18.851], [6.413, 1.25, 22.336], [5.163, 4.757, 20.754], [9.005, 6.503, 21.245], [6.894, 1.149, 17.044], [5.447, 8.227, 18.615], [5.163, 1.25, 20.75], [7.889, 4.752, 20.952], [8.094, 6.533, 17.512], [7.888, 1.251, 20.951], [1.282, 6.562, 18.892], [5.119, 6.51, 22.713], [9.256, 6.548, 19.153], [1.782, 4.781, 17.138], [6.417, 4.752, 22.339], [5.484, 1.231, 18.614], [7.887, 8.252, 20.954], [5.554, 4.682, 18.569], [2.636, 1.25, 20.947], [10.415, 1.252, 20.761], [10.375, 3.001, 22.716], [7.562, 10.002, 22.767], [2.634, 4.754, 20.942], [3.751, 9.999, 21.231], [5.12, 10.003, 22.704], [10.661, 1.273, 18.638], [2.737, 10.028, 17.585], [1.17, 1.25, 22.342], [10.414, 4.754, 20.762], [6.413, 8.251, 22.34], [1.589, 1.216, 17.075], [1.171, 4.75, 22.343], [1.578, 8.362, 17.16], [1.168, 8.249, 22.346], [1.291, 10.048, 18.998], [2.317, 6.496, 22.766], [9.25, 9.981, 19.137], [2.318, 3.004, 22.759], [7.064, 4.782, 17.133], [4.037, 3.011, 19.043], [8.076, 2.893, 17.171], [3.754, 6.501, 21.234], [9.003, 10.002, 21.244], [5.12, 3.002, 22.704], [10.743, 4.792, 18.638], [7.562, 3.001, 22.763], [6.813, 8.232, 16.948], [2.994, 6.726, 15.387], [9.005, 3.001, 21.242], [10.659, 8.29, 18.662], [3.752, 3.003, 21.229], [6.547, 2.953, 18.809], [9.294, 3.049, 18.901], [10.416, 8.248, 20.761], [4.093, 8.412, 17.118], [2.704, 6.68, 17.39], [8.043, 9.968, 17.51], [5.162, 8.25, 20.752], [10.948, 1.904, 14.579], [7.349, 2.378, 14.435], [8.432, 9.01, 13.696], [8.79, 3.027, 15.396], [7.566, 0.168, 13.664], [0.306, 5.179, 12.625], [6.0, 2.629, 10.323], [4.122, 1.092, 17.118], [5.127, 8.207, 14.601], [3.043, 6.747, 12.819], [5.647, 2.786, 14.9], [10.883, 5.064, 15.674], [4.585, 1.219, 15.097]]}, "run_times": ["melt and quench of 2 cells with the learned potential PET-MAD, 64 runs (157 atoms): 1,957 to 4,808 s each on 4 vCPUs (AMD EPYC, Intel Xeon).", "r²SCAN relaxation, 126 runs (157 atoms): 85 to 944 s each on 16 vCPUs (AMD EPYC, Intel Xeon).", "HSE06 single point, 4 runs (157 atoms): 383 to 562 s each on 16 vCPUs (AMD EPYC)."]}